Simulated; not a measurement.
{"material": "amorphous Hf₀.₆Al₀.₄O₁.₈ on monolayer MoTe₂", "family": "amorphous insulators on monolayer channels", "design": {"channel": "MoTe2", "host": "Hf", "guest": "Al", "share": 0.4, "nitrogen": 0}, "what": "one cell of amorphous Hf₀.₆Al₀.₄O₁.₈", "formula": "Al16Hf24O72", "method": "Quenched from the melt with the learned potential PET-MAD, which also gave the vibrations, and relaxed with its cell in r²SCAN (our DFT code). The gap with vibrations is from one snapshot, so its difference from the gap at rest is noisy. A gap is at Γ. It passes over one filled level for every 20 anions, and up to as many empty ones that are spread over fewer than ten atoms. The optical permittivity is from r²SCAN in VASP.", "check_against_measurements": {"summary": "This method failed its check, against 20 barriers for holes by photoemission on MoS₂ and WS₂ of one or more layers. A change of insulator was 1.31 eV off (root mean square), where 0.5 was allowed and predicting no change gives 1.28. The values were 1.0 eV off, and the worst, one each of TiO₂ and ZnO, 2.5 eV. Three changes of channel on silica were 0.95 eV off, against 0.57. Six conduction edges by internal photoemission were from 0.4 eV too low to 1.4 eV too high. These figures are from before hydrogen was tethered to the anions in the melt. The channel's gap, which the barrier for electrons subtracts, is unchecked, as are the density, the permittivity and the bonds.", "properties": {}}, "caveats": ["By our own rule, a cell is partly crystallised if its cations' strongest Bragg peak is over half a perfect crystal's. Glassy ones have 0.15 to 0.4 of it, and some lie between.", "The hybrid's gaps of these glasses can miss those of real films by about 2 eV either way. Silica's is 9.9 eV against a measured 8.9 (Afanas'ev and Stesmans, 2000)."], "quench_ps": 13.8, "partly_crystallised": false, "density_g_cm3": 6.816, "optical_permittivity_zz": 3.524, "gap_ev": {"r2scan": 4.64, "hse06": 5.748, "dielectric_dependent_pbe0": 6.827, "dielectric_dependent_pbe0_with_vibrations": 6.62}, "cations": {"Al": {"anions_around": 4.375, "median_bond_angstrom": 1.799}, "Hf": {"anions_around": 6.375, "median_bond_angstrom": 2.113}}, "largest_force_left_ev_angstrom": 0.039, "structure_from_learned_potential": {"lattice_angstrom": [[11.281, 0.0, 0.0], [0.0, 11.281, 0.0], [0.0, 0.0, 11.281]], "sites_fractional": [["O", 0.4282, 0.8471, 0.9732], ["O", 0.3412, 0.6477, 0.8232], ["O", 0.9436, 0.6629, 0.268], ["Hf", 0.5019, 0.3024, 0.313], ["O", 0.3583, 0.407, 0.2616], ["Hf", 0.1701, 0.597, 0.9798], ["Hf", 0.1663, 0.4454, 0.3045], ["O", 0.6357, 0.6431, 0.5725], ["Hf", 0.7495, 0.6644, 0.7341], ["O", 0.7579, 0.5316, 0.3584], ["O", 0.2168, 0.4842, 0.1178], ["O", 0.6598, 0.1193, 0.7907], ["O", 0.746, 0.4861, 0.7861], ["O", 0.2317, 0.2569, 0.9282], ["O", 0.7369, 0.7461, 0.1398], ["Hf", 0.4707, 0.5205, 0.8509], ["Al", 0.9405, 0.0538, 0.9343], ["Hf", 0.2946, 0.8362, 0.8579], ["O", 0.4695, 0.2527, 0.143], ["Hf", 0.0953, 0.3406, 0.84], ["O", 0.8871, 0.6419, 0.6307], ["Al", 0.7038, 0.8689, 0.2343], ["Al", 0.6778, 0.0505, 0.9325], ["Hf", 0.3751, 0.5774, 0.1843], ["O", 0.9446, 0.8243, 0.0712], ["O", 0.991, 0.4105, 0.2591], ["O", 0.6531, 0.9066, 0.8813], ["O", 0.5239, 0.6497, 0.1123], ["Al", 0.9849, 0.0644, 0.4399], ["O", 0.2119, 0.9145, 0.0054], ["O", 0.5274, 0.1097, 0.5982], ["O", 0.6906, 0.7901, 0.3642], ["Al", 0.2632, 0.8476, 0.1366], ["O", 0.099, 0.2658, 0.6658], ["O", 0.9881, 0.3509, 0.9915], ["O", 0.2029, 0.4706, 0.8687], ["Hf", 0.8651, 0.492, 0.9387], ["O", 0.8096, 0.1066, 0.9818], ["Al", 0.9749, 0.7893, 0.9153], ["O", 0.9991, 0.5984, 0.0255], ["O", 0.1368, 0.1024, 0.4813], ["Al", 0.9886, 0.1525, 0.6963], ["O", 0.5361, 0.8813, 0.535], ["O", 0.8039, 0.9882, 0.2327], ["O", 0.8982, 0.4003, 0.4997], ["Hf", 0.5824, 0.786, 0.0048], ["Hf", 0.0871, 0.7299, 0.361], ["Al", 0.4051, 0.0868, 0.4986], ["Al", 0.3962, 0.8394, 0.5967], ["O", 0.1725, 0.2791, 0.1922], ["O", 0.1326, 0.8425, 0.2242], ["O", 0.8543, 0.6851, 0.8785], ["Hf", 0.193, 0.08, 0.9476], ["O", 0.1866, 0.3596, 0.4475], ["Hf", 0.4981, 0.5608, 0.5068], ["Hf", 0.313, 0.3152, 0.0821], ["O", 0.22, 0.9972, 0.7883], ["O", 0.5841, 0.119, 0.032], ["O", 0.9805, 0.9185, 0.3733], ["O", 0.794, 0.544, 0.0963], ["O", 0.4346, 0.4809, 0.6686], ["O", 0.973, 0.4588, 0.7852], ["O", 0.1236, 0.7426, 0.881], ["O", 0.5909, 0.6515, 0.8641], ["Hf", 0.1538, 0.9423, 0.6056], ["Al", 0.8889, 0.6795, 0.122], ["O", 0.7428, 0.3458, 0.9602], ["O", 0.6395, 0.1752, 0.2748], ["O", 0.3817, 0.6833, 0.5581], ["O", 0.4269, 0.1359, 0.3504], ["O", 0.4996, 0.5911, 0.3312], ["Hf", 0.6634, 0.5846, 0.227], ["O", 0.3227, 0.1139, 0.0666], ["Al", 0.6601, 0.7904, 0.5122], ["O", 0.9807, 0.1241, 0.2817], ["Hf", 0.0001, 0.2638, 0.1541], ["O", 0.7215, 0.838, 0.6535], ["O", 0.0392, 0.0795, 0.0608], ["Hf", 0.999, 0.5137, 0.6089], ["O", 0.535, 0.3384, 0.8055], ["O", 0.5865, 0.9171, 0.144], ["O", 0.3364, 0.2129, 0.5763], ["O", 0.9859, 0.0262, 0.6091], ["Hf", 0.9866, 0.9519, 0.2002], ["O", 0.4149, 0.461, 0.0094], ["O", 0.2332, 0.6204, 0.3096], ["Al", 0.8112, 0.2794, 0.5427], ["O", 0.8377, 0.1537, 0.4486], ["Hf", 0.7125, 0.2995, 0.7879], ["O", 0.2527, 0.8001, 0.6816], ["O", 0.0304, 0.1516, 0.8471], ["O", 0.9556, 0.9275, 0.8539], ["O", 0.3185, 0.9614, 0.5311], ["O", 0.0422, 0.56, 0.4303], ["Hf", 0.4622, 0.056, 0.1716], ["Al", 0.9088, 0.5073, 0.3577], ["Hf", 0.4891, 0.2971, 0.6334], ["Al", 0.1881, 0.2393, 0.5368], ["O", 0.3644, 0.923, 0.2192], ["Al", 0.7965, 0.1369, 0.2927], ["O", 0.2823, 0.6997, 0.0834], ["O", 0.1115, 0.803, 0.5157], ["O", 0.8218, 0.2509, 0.1837], ["O", 0.6689, 0.3118, 0.6063], ["O", 0.8592, 0.2365, 0.6897], ["Hf", 0.5986, 0.966, 0.7008], ["Al", 0.2769, 0.6412, 0.6745], ["O", 0.1632, 0.551, 0.6406], ["O", 0.4966, 0.3807, 0.4728], ["Hf", 0.6642, 0.2666, 0.1013], ["O", 0.6119, 0.4091, 0.2039], ["O", 0.4465, 0.89, 0.7421]]}, "structure_after_r2scan": {"lattice_angstrom": [[11.559, 0.064, 0.261], [0.064, 11.053, -0.122], [0.261, -0.122, 11.196]], "sites_fractional": [["O", 0.4307, 0.8536, 0.976], ["O", 0.344, 0.6514, 0.8217], ["O", 0.9346, 0.6699, 0.2718], ["Hf", 0.5025, 0.3128, 0.3065], ["O", 0.3501, 0.4065, 0.2637], ["Hf", 0.1704, 0.5976, 0.9856], ["Hf", 0.1588, 0.4518, 0.3065], ["O", 0.6403, 0.6345, 0.5748], ["Hf", 0.7606, 0.663, 0.728], ["O", 0.7526, 0.5253, 0.3568], ["O", 0.2107, 0.4838, 0.1216], ["O", 0.6585, 0.1161, 0.7839], ["O", 0.7527, 0.4853, 0.7846], ["O", 0.2254, 0.2616, 0.9367], ["O", 0.7357, 0.7483, 0.1308], ["Hf", 0.466, 0.5209, 0.8549], ["Al", 0.9431, 0.0493, 0.9303], ["Hf", 0.3009, 0.8379, 0.86], ["O", 0.47, 0.2496, 0.1416], ["Hf", 0.0981, 0.3434, 0.8441], ["O", 0.8962, 0.6307, 0.6268], ["Al", 0.6991, 0.8691, 0.2329], ["Al", 0.6807, 0.0442, 0.9221], ["Hf", 0.3729, 0.5786, 0.1869], ["O", 0.9412, 0.828, 0.0701], ["O", 0.9886, 0.4162, 0.2597], ["O", 0.6514, 0.898, 0.8728], ["O", 0.5225, 0.6542, 0.1219], ["Al", 0.9877, 0.0633, 0.4434], ["O", 0.2146, 0.9176, 0.0089], ["O", 0.5213, 0.1071, 0.596], ["O", 0.6805, 0.7721, 0.3536], ["Al", 0.26, 0.849, 0.1385], ["O", 0.0949, 0.2747, 0.6638], ["O", 0.9896, 0.355, 0.9951], ["O", 0.2067, 0.4747, 0.8639], ["Hf", 0.8658, 0.4924, 0.9358], ["O", 0.8081, 0.0982, 0.971], ["Al", 0.9807, 0.7806, 0.9146], ["O", 0.9979, 0.6061, 0.0198], ["O", 0.1401, 0.1013, 0.4796], ["Al", 0.9849, 0.1625, 0.6966], ["O", 0.5388, 0.874, 0.5328], ["O", 0.8011, 0.9852, 0.2413], ["O", 0.8969, 0.4023, 0.4957], ["Hf", 0.5787, 0.7847, 0.006], ["Hf", 0.0776, 0.7398, 0.3646], ["Al", 0.405, 0.0898, 0.4946], ["Al", 0.3971, 0.8395, 0.595], ["O", 0.1699, 0.2763, 0.1982], ["O", 0.1261, 0.8427, 0.22], ["O", 0.8565, 0.6847, 0.8742], ["Hf", 0.1903, 0.0825, 0.9506], ["O", 0.1663, 0.3676, 0.4551], ["Hf", 0.5049, 0.5542, 0.5118], ["Hf", 0.3125, 0.311, 0.0888], ["O", 0.2262, 0.0039, 0.791], ["O", 0.5902, 0.1121, 0.031], ["O", 0.9757, 0.9136, 0.3769], ["O", 0.799, 0.543, 0.0998], ["O", 0.4344, 0.4787, 0.6721], ["O", 0.9805, 0.4614, 0.7862], ["O", 0.1318, 0.7427, 0.8849], ["O", 0.5874, 0.6444, 0.8701], ["Hf", 0.1582, 0.9485, 0.6117], ["Al", 0.887, 0.6814, 0.124], ["O", 0.7483, 0.3428, 0.9593], ["O", 0.6455, 0.1878, 0.2816], ["O", 0.3871, 0.6799, 0.5583], ["O", 0.4315, 0.1373, 0.3457], ["O", 0.4982, 0.5749, 0.335], ["Hf", 0.6633, 0.5887, 0.2288], ["O", 0.3233, 0.1161, 0.0616], ["Al", 0.6608, 0.78, 0.5072], ["O", 0.9851, 0.1228, 0.2854], ["Hf", 0.0025, 0.2662, 0.157], ["O", 0.725, 0.8365, 0.6404], ["O", 0.0327, 0.079, 0.0587], ["Hf", 0.0138, 0.4988, 0.6034], ["O", 0.534, 0.3402, 0.8104], ["O", 0.5817, 0.9168, 0.1526], ["O", 0.3336, 0.219, 0.574], ["O", 0.9884, 0.0316, 0.61], ["Hf", 0.9827, 0.9516, 0.2008], ["O", 0.4081, 0.4655, 0.0172], ["O", 0.2278, 0.6277, 0.3096], ["Al", 0.809, 0.2841, 0.543], ["O", 0.8373, 0.1526, 0.4517], ["Hf", 0.7083, 0.3022, 0.7891], ["O", 0.2551, 0.8026, 0.6825], ["O", 0.0289, 0.1543, 0.8447], ["O", 0.9697, 0.92, 0.8485], ["O", 0.3224, 0.9631, 0.5317], ["O", 0.0369, 0.5668, 0.4274], ["Hf", 0.4551, 0.0536, 0.1673], ["Al", 0.9022, 0.5142, 0.3617], ["Hf", 0.4901, 0.2922, 0.6372], ["Al", 0.1894, 0.2414, 0.5342], ["O", 0.3538, 0.9258, 0.223], ["Al", 0.7943, 0.1385, 0.2989], ["O", 0.286, 0.6997, 0.0812], ["O", 0.1165, 0.8115, 0.5173], ["O", 0.8294, 0.2395, 0.1789], ["O", 0.667, 0.3127, 0.6078], ["O", 0.857, 0.2444, 0.6888], ["Hf", 0.5966, 0.9616, 0.6951], ["Al", 0.2793, 0.6402, 0.6751], ["O", 0.1672, 0.5543, 0.6353], ["O", 0.5002, 0.3713, 0.4765], ["Hf", 0.6747, 0.2563, 0.1021], ["O", 0.6134, 0.4096, 0.1922], ["O", 0.4461, 0.8894, 0.7411]]}, "run_times": ["r²SCAN and HSE06 on the channel in our DFT code, 2 runs (3 to 12 atoms): 17 to 235 s each on 16 vCPUs (AMD EPYC, Intel Xeon).", "melt, quench and vibrations of the glass with PET-MAD, 6 runs (112 atoms): 1,629 to 2,533 s each on 4 vCPUs (AMD EPYC).", "r²SCAN relaxation of the glass in our DFT code, 6 runs (112 atoms): 223 to 724 s each on 16 vCPUs (AMD EPYC, Intel Xeon).", "levels of the glass in our DFT code, once with HSE06 and twice with dielectric-dependent PBE0, 6 runs (112 atoms): 414 to 774 s each on 16 vCPUs (AMD EPYC, Intel Xeon).", "melt and quench of the film with PET-MAD, 16 runs (152 atoms): 2,379 to 5,106 s each on 4 vCPUs (AMD EPYC).", "relaxation of the sheet on the film with PET-MAD and D3, 16 runs (188 atoms): 574 to 881 s each on 4 vCPUs (AMD EPYC).", "r²SCAN+rVV10 relaxation of the stack in our DFT code, 16 runs (188 atoms): 121 to 443 s each on 16 vCPUs (AMD EPYC, Intel Xeon)."]}